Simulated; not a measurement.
{"formula": "GaGeO3", "space_group": "P-31m", "property": "point defect", "of": {"defect": "S on O's site"}, "method": {"name": "r²SCAN supercell at one k-point, searched from several starting structures in PBEsol, relaxed in VASP, given its energies by single points in our DFT code, corrected for its size, and set against HSE06's band edges", "program": "VASP 6.6.1 for the supercells' structures, with our DFT code for their energies, our DFT code for the band edges and the permittivity, and pydefect 0.10.1 for the correction", "known_error": "This sort of defect wasn't checked systematically, but donors' levels deeper than 0.1 eV were 0.4 eV from measured ones on average, and anion vacancies' 0.6 eV; formation energies were 0.5 eV off for Schottky and Frenkel pairs, nearly all in halides, and a like calculation of neutral oxygen vacancies was 0.8 eV off. All those tests but the oxygen vacancies' had VASP's energies for the supercells, and not our DFT code's. The cells weren't relaxed again in our DFT code, which would usually change the energies only slightly."}, "notes": ["Charges from +4 to −2 were calculated, in a supercell of 80 atoms whose images lie 9.9 Å apart. There, at one mean-value k-point, away from Γ, VASP relaxed 22 defect structures with PBEsol, and then, with r²SCAN, the best at each charge that the defect held. A relaxation stops, often at its first step in the second functional, once it is predicted to gain under 4 meV more in the first or 8 meV in the second, and that gain is counted. One that runs out of steps may have up to 50 meV left. The size correction (after Kumagai and Oba) uses a static permittivity of 8.2 to 11.0 by axis.", "An electron that might trap itself beside it wasn't sought. Only the nearest neighbours are listed, so longer bonds may be left out. HSE06 often makes so wide a gap too narrow, by a few tenths of an eV or, in the widest, by over 2 eV, so levels may lie further from one edge or both than is given, and one just inside the true gap may be missed. The edges' error also passes into the formation energies of charged states, and of those with a shallow or localised carrier.", "The remaining notes are on the crystal's structure and ground state.", "The gap in r²SCAN is typically 20 to 30% too narrow, by our tests."], "caution": "Some of these results are doubtful; see the notes after them.", "structure": {"cell": {"a": 4.956, "c": 5.845}, "sites": [["Ga", "2c", "1/3", "2/3", 0], ["Ge", "2e", 0, 0, 0.2933], ["O", "6k", 0.3378, 0, 0.1868]], "relaxed_in": "r²SCAN", "starting_structure": "a calculated one from the Alexandria database"}, "values": {"host_band_gap_eV": 3.93, "stable_charges": [0], "further_charges_may_be_stable": true, "transition_levels": [], "formation_energy_with_fermi_level_at_valence_band_top_eV": {"0": 1.05}, "formation_energy_with_fermi_level_in_mid_gap_eV": 1.05, "growth_for_these_energies": {"favours_the_defect": "most", "chemical_potentials_from_elements_at_0_K_eV": {"S": -0.6, "O": -2.73}, "in_equilibrium_with": ["the phases into which the crystal would decompose, in its place", "solid Ga₂O₃ from the Materials Project", "solid Ga₂S₃ from the Materials Project"]}}, "ground_state": {"method": "r²SCAN", "program": "our DFT code", "energy_above_hull_meV_per_atom": 44, "magnetic_order": "none"}, "notes_on_the_results": {"notes": ["Aligned by the mean electrostatic potential, HSE06's valence-band top lies 0.60 eV below r²SCAN's, and its conduction-band bottom 0.32 eV above r²SCAN's, whose gap is 3.01 eV with the supercell's settings. Unless it is said below, a deep level stays put while those edges move, so its depth changes by that edge's shift.", "The formation energies and levels are from single points in our DFT code with r²SCAN, at the same k-point, on the structures that VASP relaxed: the perfect cell's and the defect's at charges of +3, +2, +1 and 0, and also as the trapped hole distorts it. The elements' energies are our DFT code's too, as the chemical potentials are. The structures, the spins, the orbitals that decide which states count and the relaxation that follows a capture are VASP's. So are r²SCAN's own gap and band edges above.", "The charges' crossing (+2/0) lies 0.82 eV above the valence-band top.", "At a charge of 0, it has 1 Ge at 2.18 Å and 2 Ga at 2.35 Å, where O had 1 Ge at 1.79 Å and 2 Ga at 1.97 Å, and lies 0.7 Å off the site. At a charge of +2, it has 2 Ge at 2.15 to 2.25 Å, where O had 1 Ge at 1.79 Å and 2 Ga at 1.97 Å (of which 2 Ga are now 3.08 to 3.11 Å away), and lies 1.3 Å off the site, and one Ge atom has moved 0.8 Å off its site. At a charge of +1 the defect has the localised hole. 59% of its orbital is on one S, with 16% in all on two O nearby. The S's bond to Ge, of 2.18 Å, lengthens by 0.06 Å, and its 2 bonds to Ga, of 2.35 Å, lengthen by 0.20 Å.", "These energies put the crystal 44 meV per atom above its competing phases of other formulas, so it is taken as level with them, which narrows the chemical potentials' range or fixes them.", "The following capture's numbers are only for information, and aren't settled, since the energy of one of its two charges isn't. At a charge of +1 the defect can capture an electron from the conduction-band bottom, which frees 3.00 eV. The atoms then move, by 2.6 amu^½ Å in mass-weighted distance, and give 0.97 eV to phonons, so the emission peaks at 2.03 eV. Of that relaxation, 0.31 eV is the correction for the cell's size, mostly for the ions' polarisation beyond it. The motion and its forces are only those within the cell. By the forces that set off that motion, the phonons' mean energy is 52 meV, and so the Huang–Rhys factor is 19. That makes the band 0.53 eV wide at half its height in the cold, and 0.61 eV at 300 K. The two states' parabolas cross 1.1 eV up, which is the classical barrier to capture without light. Any error in HSE06's gap passes into these energies.", "At a charge of +1 no opposite charge draws the hole, and the perfect crystal may trap one about as deeply, as it did in about half of our other such cases. So that charge's energy and levels aren't settled. Whether a charge more positive than 0 is stable isn't known, since that turns on an energy that this method can't give.", "These numbers aren't settled, and are only for information. With the Fermi level at the valence-band top, the formation energy came out at −0.23 eV at a charge of +3, −0.60 eV at +2 and 0.12 eV at +1. A localised carrier's energy is from an orbital of the distorted cell without it, and moves with its band edge from r²SCAN to HSE06. Counted from the valence-band top, the runs put the level (+2/+1) at 0.72 eV and the level (+1/0) at 0.93 eV.", "O₂ is taken as no richer than at 1000 K and 1 bar, and all else is at 0 K. The supercell's shape and volume were held, and the strain around this S reaches its images, so the formation energies may be too high or too low."]}, "run_times": {"this_property": ["Our DFT code, r²SCAN single point, 7 runs: from 6 s (10 atoms, 81 k-points) to 65 s (80 atoms, 1 k-point, spin-polarised, charged cell) on 4 vCPUs (Intel Xeon), summing to 4.6 min.", "Our DFT code, HSE06 single point with band energies (10 atoms, 81 k-points, bands at 2 k-points): 30 s on 16 vCPUs (AMD EPYC).", "Our DFT code, r²SCAN single point with band energies (10 atoms, 180 k-points, bands at 4 k-points): 7 s on 4 vCPUs (AMD EPYC).", "Our DFT code, r²SCAN DFPT Γ-point phonons, permittivity and Born charges with their ground state (10 atoms, 81 k-points, further k-points of its own for the field's response): 43 s on 4 vCPUs (AMD EPYC 9R45).", "pydefect, finite-size charge corrections, 41 runs: 2 to 5 s each on 4 vCPUs, summing to 1.9 min.", "Our DFT code, r²SCAN single point with band energies (10 atoms, 180 k-points, bands at 18 k-points): 13 s on 4 vCPUs (Intel Xeon).", "Its runs, timed or not, include those on the perfect crystal, and any on an element, but not those behind its hull of competing phases."]}}